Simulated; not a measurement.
{"property": "migration barrier, by several methods", "host": "BN", "host_structure": "zinc-blende", "defect": "interstitial V", "charge": 2, "unpaired_electrons": 3, "definition": "The highest point of the lowest path that was found on which the guest can travel without end in at least one direction, counted from the defect's lowest form (a form is a relaxed local minimum), at a fixed charge and spin. As for diffusion in equilibrium, the path needn't pass through that form, though a guest that starts there has to get out of it first. The guest may take a host atom's site while that atom stays beside it (within 3.3 Å for the lowest form, unless the path has a lower one, and about 4.7 Å on the way, or 0.3 Å more in the larger cell). It leaves out the energy to form the defect, and any trapping at others. That path is r²SCAN's, for travel in all three dimensions. A rough first look in r²SCAN tried the charges +5, +4, +3 and +2. This one was taken as the lowest of those over part of the gap. It needn't be the stable one at a given Fermi level.", "in_every_method": "The structures are r²SCAN's, in fixed supercells on the host's r²SCAN lattice, and the other methods' values are at those. A method shares the doubts of those that it builds on. There is no zero-point, thermal or spin–orbit term, and the two functionals have no added dispersion term. The number of unpaired electrons is held. A charged cell has a uniform background, and no correction, which would nearly cancel in a barrier.", "check_against_measurements": "Only the two functionals were set against measurements of anything like this defect. The search can miss a lower form or path, which no later method would mend, and a measured barrier can include trapping or be along a harder direction.", "methods": [{"method": "r²SCAN", "program": "dft", "how": "Plane-wave PAW DFT, on the host's r²SCAN lattice, with the supercell fixed and all atoms free. Forms were relaxed from many starts and joined by climbing-image elastic bands, in r²SCAN at 420 eV, in 128 sites with one mean-value k-point. The search then went on from its low forms and hops in 432 sites with the Γ point. In all it took 253 relaxations and 254 bands in r²SCAN. r²SCAN's barrier is from single points on the deciding structures, at 520 eV with one mean-value k-point. Those runs were made earlier, and aren't among the times below.", "known_error": "It missed 10 loosely measured barriers of interstitials, most in nitrides, by 0.43 eV on average (at worst 1.15 too low).", "doubts": ["Some of these results are doubtful; see the notes after them."], "barrier_eV": 2.17, "notes_on_the_results": {"doubts": ["If the spin changes on the way, to 1 unpaired electrons, the barrier in r²SCAN could be as low as 1.42 eV. The crossing between the spins wasn't calculated.", "If the spin changes on the way, to 1 unpaired electrons, the barrier in HSE06 could be as low as 1.44 eV. The crossing between the spins wasn't calculated. That was in the earlier runs, in which HSE06 also relaxed the structures."]}}, {"method": "HSE06", "program": "dft", "how": "r²SCAN's value, plus the change from r²SCAN to HSE06 in self-consistent single points, in 128 sites at 520 eV with one mean-value k-point.", "known_error": "With its own structures it did about as well as r²SCAN on those.", "barrier_eV": 2.03}, {"method": "RPA+ on r²SCAN's orbitals", "program": "dft", "how": "r²SCAN's value, plus the change from r²SCAN to exact exchange with random-phase correlation and a local short-range correction, evaluated once on r²SCAN's orbitals. That is for the whole cell of 128 sites at 500 eV, without the cores' correlation, at the one k-point (½, ½, 0).", "known_error": "It wasn't checked on this sort of defect, and was no nearer than r²SCAN to other guests' measured barriers. Another k-point moved its change by up to 0.24 eV in a test with a small gap, and by 0.03 or less in four others.", "barrier_eV": 2.15, "each_run_with_its_scf": ["20.4 minutes on 32 vCPUs, with 26 GiB", "20.6 minutes on 32 vCPUs, with 26 GiB"]}, {"method": "RPA+ on HSE06's orbitals", "program": "dft", "how": "HSE06's value, plus the change from HSE06 to exact exchange with random-phase correlation and a local short-range correction, evaluated once on HSE06's orbitals. That is for the whole cell of 128 sites at 500 eV, without the cores' correlation, at the one k-point (½, ½, 0).", "known_error": "It wasn't checked on this sort of defect, and was no nearer than r²SCAN to other guests' measured barriers. Other k-points moved its change by up to 0.05 eV in five hops in Si and Ge.", "barrier_eV": 2.17, "each_run_with_its_scf": ["26.5 minutes on 32 vCPUs, with 34 GiB", "27.3 minutes on 32 vCPUs, with 34 GiB"]}, {"method": "CCSD(T) embedded in RPA+", "program": "dft", "how": "The value in RPA+ on HSE06's orbitals, plus the change when coupled cluster with singles, doubles and perturbative triples replaces it for a region around the defect, in the same cell and at the same k-point. It keeps about 8 to 11 virtual natural orbitals for each occupied one, with an MP2 correction for more. The rest of the crystal stays in RPA+.", "known_error": "It wasn't checked on this sort of defect, and was no nearer than r²SCAN to other guests' measured barriers. A larger region or more virtual orbitals moved it by up to 0.03 eV in five simple closed-shell hops.", "why_null": "It wasn't run, since a region of whole shells, with all the nearest neighbours of the atoms that change, would have over about 33 occupied orbitals, the limit that was set for these machines' memory.", "barrier_eV": null}], "structures": {"about": "r²SCAN's places in the smaller cell, in Å, of the atoms near the change, at the minimum and then at the saddle, where like atoms are paired by nearness. The saddle needn't lie beside the minimum, so the arrows needn't show a single hop, and an atom's periodic image may be nearer to the guest than the place that is shown.", "unit_cell_ang": [[3.61, 0.0, 0.0], [0.0, 3.61, 0.0], [0.0, 0.0, 3.61]], "supercell_ang": [[0.0, 7.219, 7.219], [7.219, 0.0, 7.219], [7.219, 7.219, 0.0]], "atoms": ["V 0.00 0.00 0.00 → -0.40 -0.46 -0.63", "B -1.14 -0.74 -1.29 → -2.38 -0.82 -1.02", "N -1.78 -1.78 -1.97 → -1.83 -1.79 -1.97", "N -1.89 0.02 -0.23 → -1.99 0.22 0.03", "N 0.04 0.10 -1.99 → 0.24 0.27 -2.12", "N -3.56 0.10 -1.93 → -3.49 0.06 -1.86", "N -3.55 -1.73 -0.10 → -3.50 -1.68 -0.12", "N 0.23 -1.88 -0.01 → 0.25 -1.94 0.08", "B 1.29 -1.14 0.75 → 1.06 -0.88 0.89", "B -0.75 1.29 1.14 → -0.77 1.07 0.89", "B 1.09 1.10 -1.09 → 1.06 1.07 -1.07", "N 0.01 0.23 1.89 → 0.09 0.08 1.73", "B -2.68 -0.80 -2.85 → -2.63 -0.84 -2.94", "B -2.65 -2.64 -0.98 → -2.63 -2.75 -1.02", "N 1.98 0.05 -0.09 → 1.89 0.08 -0.11", "N 0.09 1.99 -0.05 → 0.09 1.92 -0.10", "B -2.68 1.02 -1.03 → -2.68 1.15 -0.96", "B -2.66 -0.84 0.79 → -2.69 -0.78 0.96", "B -4.45 -0.81 -1.00 → -4.51 -0.81 -0.99", "B -0.85 1.04 -2.85 → -0.80 1.03 -2.85", "B -0.81 -2.63 -2.81 → -0.78 -2.62 -2.80", "N -1.74 0.10 -3.72 → -1.72 0.09 -3.72", "B 1.00 -0.83 -2.83 → 1.03 -0.78 -2.85", "B 1.03 -2.68 -1.01 → 1.03 -2.67 -0.97", "B -0.79 -2.65 0.84 → -0.80 -2.67 0.85", "N -1.72 1.91 -1.90 → -1.72 1.91 -1.89", "N 0.09 -1.71 -3.70 → 0.09 -1.70 -3.70", "B -0.84 -0.79 2.66 → -0.82 -0.81 2.64", "N 1.90 -1.72 -1.90 → 1.89 -1.71 -1.89", "N -1.70 -1.69 1.70 → -1.72 -1.70 1.73", "N -1.71 -3.51 -0.09 → -1.72 -3.54 -0.09", "B 1.01 1.04 2.68 → 1.00 1.01 2.63", "N -3.53 -1.72 -3.71 → -3.54 -1.72 -3.73", "N -3.53 -3.52 -1.89 → -3.54 -3.54 -1.90", "N 0.09 -3.52 -1.89 → 0.09 -3.52 -1.89", "B 2.83 1.01 0.84 → 2.79 0.99 0.81", "B -0.84 2.83 -1.00 → -0.82 2.83 -0.99", "B 2.85 -0.84 -1.03 → 2.80 -0.82 -1.00", "B 1.03 2.86 0.85 → 1.00 2.82 0.82", "N -3.52 1.90 -0.09 → -3.56 1.95 -0.08", "N -3.52 0.09 1.71 → -3.56 0.11 1.77", "N 1.90 1.91 1.72 → 1.89 1.90 1.71", "N 1.97 -1.78 1.78 → 1.94 -1.73 1.76", "N -1.78 1.98 1.78 → -1.71 1.92 1.73", "N -5.34 -1.71 -1.90 → -5.33 -1.71 -1.90", "N -5.33 0.09 -0.09 → -5.33 0.10 -0.09", "B -4.44 -2.62 -2.79 → -4.43 -2.62 -2.80"]}, "run_times": ["r²SCAN single point, in the DFT code, 2 runs (129 atoms): 13 s each on 16 vCPUs (AMD EPYC).", "HSE06 single point, in the DFT code, 2 runs (129 atoms): 67 to 68 s each on 16 vCPUs (AMD EPYC).", "RPA+ single point on r²SCAN's orbitals, in the DFT code, 2 runs (129 atoms): 1,224 to 1,238 s each on 32 vCPUs (AMD EPYC).", "RPA+ single point on HSE06's orbitals, in the DFT code, 2 runs (129 atoms): 1,591 to 1,639 s each on 32 vCPUs (AMD EPYC, Intel Xeon)."]}